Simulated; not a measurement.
{"formula": "Rb7O2Br3", "space_group": "I4/mmm", "property": "Bader charges", "method": {"name": "r²SCAN+rVV10, with Bader's analysis of the density", "program": "our DFT code", "known_error": "In our tests on over 100 crystals, our DFT code's and VASP's mean charges of an element differed by 0.01 e in the median, and by about 0.3 e at most, in perchlorates, where our DFT code's match a calculation with all the electrons."}, "notes": ["A Bader charge is not an oxidation state: in a salt it's usually smaller, and in an alloy it also counts how the atoms share the space.", "Our own script averages the atoms' charges, and gives any maximum of the density on a bond between two like atoms of a non-metal or metalloid to those atoms."], "caution": "The crystal's structure or ground state is in some doubt; see the notes after the results.", "structure": {"cell": {"a": 5.403, "c": 27.801}, "sites": [["Rb", "2a", 0, 0, 0], ["Rb", "4e", 0, 0, 0.1933], ["Rb", "8g", 0, 0.5, 0.0952], ["O", "4e", 0, 0, 0.0989], ["Br", "2b", 0, 0, 0.5], ["Br", "4e", 0, 0, 0.3189]], "relaxed_in": "r²SCAN+rVV10", "starting_structure": "a calculated one from the Open Quantum Materials Database"}, "values": {"mean_charges_e": {"Rb": 0.8, "O": -1.51, "Br": -0.85}, "mean_basin_volumes_Å3": {"Rb": 29.2, "O": 19.8, "Br": 49.6}}, "ground_state": {"method": "r²SCAN+rVV10", "program": "our DFT code", "energy_above_hull_meV_per_atom": 17, "magnetic_order": "none"}, "notes_on_the_results": {"notes": ["The basins leave out 3% of the cell, where the density is under 0.001 electrons per bohr³.", "The remaining notes are on the crystal's structure and ground state.", "At its size, the gap in r²SCAN+rVV10 is typically 20 to 40% too narrow, by our tests, and can be under half the real one."]}, "run_times": {"this_property": ["Our DFT code, r²SCAN+rVV10 single point with Bader charges (12 atoms, 100 k-points): 23 s on 4 vCPUs (Intel Xeon)."]}}